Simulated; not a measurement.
{"material": "amorphous Ta₀.₆Ho₀.₄O₂.₁ on 4H-SiC", "family": "amorphous insulators on GaN and silicon carbide", "design": {"channel": "4H-SiC", "host": "Ta", "guest": "Ho", "share": 0.4, "nitrogen": 0}, "what": "one periodic stack of amorphous Ta₀.₆Ho₀.₄O₂.₁ and 4H-SiC(0001), with two interfaces", "formula": "Ho12Ta18C120H24O75Si120", "method": "Quenched from the melt with the learned potential PET-MAD, and partly relaxed in r²SCAN (our DFT code) with the channel's inner planes held. The barriers use this stack's line-up, HSE06 edges for the channel, and dielectric-dependent PBE0 edges for the vibrating glass. The channel is two mirrored halves, whose backs are capped with hydrogen and face each other across a gap.", "check_against_measurements": {"summary": "Barriers for holes were compared with 18 photoemission values from three groups, mostly of simple oxides on GaN. A change of insulator within one group's values was 0.63 eV off, against 1.03 eV for predicting no change, but among the metal oxides alone it was hardly better than predicting no change. Barriers for electrons failed the same check (1.6 eV off, no better than no change), and oxynitrides, the interface's own dipole and the other properties are unchecked.", "properties": {"barrier for holes": {"bar": "missed, with an error in a change of 0.63 eV, where 0.5 was allowed and predicting no change gives 1.03", "least_change_taken_as_resolved": "0.65 eV"}}, "failed": {"barrier for electrons": "an error in a change of 1.63 eV, against a bar of 0.50 and 1.60 for predicting no change"}}, "known_limit": "Against 12 measured cases on GaN and SiC, ten of this method's conduction edges were within about 0.8 eV, as often high as low. MgO's was about 3 eV too low, and that of an oxide of Al and Ti 1.5 eV too high. So a change in the barrier for electrons between insulators was no better than predicting none. Where our DFT code holds a lanthanide's 4f shell in the core, it uses pslibrary's PAW files with an added f projector. That projector was set by agreement with VASP, so a repeat in VASP isn't wholly independent.", "caveats": ["The learned potential treated Ho as Y. DFT has Ho with its 4f shell in the core, so the edges leave out any 4f levels.", "By our own rule, a cell is partly crystallised if its cations' strongest Bragg peak is over half a perfect crystal's. Glassy ones have 0.15 to 0.4 of it, and some lie between.", "The hybrid's gaps of these glasses can miss those of real films by about 2 eV either way. Silica's is 9.9 eV against a measured 8.9 (Afanas'ev and Stesmans, 2000), and MgO's barriers on GaN are 2.3 eV for holes and 0.1 for electrons, against a measured 1.2 and 2.8 (Supardan and colleagues, 2019)."], "quench_ps": 13.8, "partly_crystallised": false, "strongest_bragg_peak_of_the_cations": 0.2, "barriers_ev": {"electrons": 0.7, "holes": 2.021}, "r2scan_gap_at_one_k_point_ev": 2.226, "largest_force_left_ev_angstrom": 0.838, "structure_from_learned_potential": {"lattice_angstrom": [[9.228, 5.328, 0.0], [-9.228, 5.328, 0.0], [0.0, 0.0, 45.087]], "sites_fractional": [["Si", 0.0013, 0.502, 0.6068], ["Si", 0.1671, 0.8342, 0.6078], ["Si", 0.0014, 0.0019, 0.6084], ["Si", 0.1646, 0.3333, 0.6078], ["Si", 0.3355, 0.6762, 0.6091], ["Si", 0.3311, 0.1682, 0.6086], ["Si", 0.5018, 0.5029, 0.6005], ["Si", 0.668, 0.8429, 0.6089], ["Si", 0.5007, 0.0067, 0.609], ["Si", 0.6703, 0.3377, 0.609], ["Si", 0.8366, 0.6672, 0.6089], ["Si", 0.8392, 0.1713, 0.6087], ["C", 0.1681, 0.6679, 0.5935], ["C", 0.333, 0.0029, 0.5942], ["C", 0.1673, 0.1696, 0.5938], ["C", 0.3343, 0.5045, 0.5955], ["C", 0.5007, 0.8381, 0.5942], ["C", 0.5023, 0.3355, 0.5941], ["C", 0.6695, 0.672, 0.5954], ["C", 0.8349, 0.0035, 0.5939], ["C", 0.6702, 0.1717, 0.595], ["C", 0.8341, 0.5017, 0.5938], ["C", 0.9997, 0.8334, 0.5942], ["C", 0.0019, 0.3366, 0.5931], ["Si", 0.1671, 0.6672, 0.552], ["Si", 0.3328, 0.0001, 0.5524], ["Si", 0.1661, 0.1665, 0.5522], ["Si", 0.3327, 0.5009, 0.5517], ["Si", 0.4999, 0.8348, 0.5524], ["Si", 0.5005, 0.3329, 0.5515], ["Si", 0.6681, 0.6684, 0.5518], ["Si", 0.8334, 0.0011, 0.5523], ["Si", 0.6677, 0.1676, 0.5527], ["Si", 0.8337, 0.5001, 0.552], ["Si", 0.0001, 0.8332, 0.5524], ["Si", 0.9996, 0.3332, 0.5518], ["C", 0.1667, 0.5, 0.5381], ["C", 0.3333, 0.8333, 0.5381], ["C", 0.1667, 1.0, 0.5381], ["C", 0.3333, 0.3333, 0.5381], ["C", 0.5, 0.6667, 0.5381], ["C", 0.5, 0.1667, 0.5381], ["C", 0.6667, 0.5, 0.5381], ["C", 0.8333, 0.8333, 0.5381], ["C", 0.6667, 1.0, 0.5381], ["C", 0.8333, 0.3333, 0.5381], ["C", 0.0, 0.6667, 0.5381], ["C", 0.0, 0.1667, 0.5381], ["Si", 0.1667, 0.5, 0.4961], ["Si", 0.3333, 0.8333, 0.4961], ["Si", 0.1667, 1.0, 0.4961], ["Si", 0.3333, 0.3333, 0.4961], ["Si", 0.5, 0.6667, 0.4961], ["Si", 0.5, 0.1667, 0.4961], ["Si", 0.6667, 0.5, 0.4961], ["Si", 0.8333, 0.8333, 0.4961], ["Si", 0.6667, 1.0, 0.4961], ["Si", 0.8333, 0.3333, 0.4961], ["Si", 0.0, 0.6667, 0.4961], ["Si", 0.0, 0.1667, 0.4961], ["C", 0.1667, 0.6667, 0.4821], ["C", 0.3333, 0.0, 0.4821], ["C", 0.1667, 0.1667, 0.4821], ["C", 0.3333, 0.5, 0.4821], ["C", 0.5, 0.8333, 0.4821], ["C", 0.5, 0.3333, 0.4821], ["C", 0.6667, 0.6667, 0.4821], ["C", 0.8333, 0.0, 0.4821], ["C", 0.6667, 0.1667, 0.4821], ["C", 0.8333, 0.5, 0.4821], ["C", 0.0, 0.8333, 0.4821], ["C", 0.0, 0.3333, 0.4821], ["Si", 0.1667, 0.6667, 0.4403], ["Si", 0.3333, 0.0, 0.4403], ["Si", 0.1667, 0.1667, 0.4403], ["Si", 0.3333, 0.5, 0.4403], ["Si", 0.5, 0.8333, 0.4403], ["Si", 0.5, 0.3333, 0.4403], ["Si", 0.6667, 0.6667, 0.4403], ["Si", 0.8333, 0.0, 0.4403], ["Si", 0.6667, 0.1667, 0.4403], ["Si", 0.8333, 0.5, 0.4403], ["Si", 0.0, 0.8333, 0.4403], ["Si", 0.0, 0.3333, 0.4403], ["C", 1.0, 0.5, 0.4264], ["C", 0.1667, 0.8333, 0.4264], ["C", 0.0, 0.0, 0.4264], ["C", 0.1667, 0.3333, 0.4264], ["C", 0.3333, 0.6667, 0.4264], ["C", 0.3333, 0.1667, 0.4264], ["C", 0.5, 0.5, 0.4264], ["C", 0.6667, 0.8333, 0.4264], ["C", 0.5, 1.0, 0.4264], ["C", 0.6667, 0.3333, 0.4264], ["C", 0.8333, 0.6667, 0.4264], ["C", 0.8333, 0.1667, 0.4264], ["Si", 1.0, 0.5, 0.3844], ["Si", 0.1667, 0.8333, 0.3844], ["Si", 0.0, 0.0, 0.3844], ["Si", 0.1667, 0.3333, 0.3844], ["Si", 0.3333, 0.6667, 0.3844], ["Si", 0.3333, 0.1667, 0.3844], ["Si", 0.5, 0.5, 0.3844], ["Si", 0.6667, 0.8333, 0.3844], ["Si", 0.5, 1.0, 0.3844], ["Si", 0.6667, 0.3333, 0.3844], ["Si", 0.8333, 0.6667, 0.3844], ["Si", 0.8333, 0.1667, 0.3844], ["C", 0.1667, 0.6667, 0.3704], ["C", 0.3333, 0.0, 0.3704], ["C", 0.1667, 0.1667, 0.3704], ["C", 0.3333, 0.5, 0.3704], ["C", 0.5, 0.8333, 0.3704], ["C", 0.5, 0.3333, 0.3704], ["C", 0.6667, 0.6667, 0.3704], ["C", 0.8333, 0.0, 0.3704], ["C", 0.6667, 0.1667, 0.3704], ["C", 0.8333, 0.5, 0.3704], ["C", 0.0, 0.8333, 0.3704], ["C", 0.0, 0.3333, 0.3704], ["H", 0.1667, 0.6667, 0.3467], ["H", 0.3333, 0.0, 0.3467], ["H", 0.1667, 0.1667, 0.3467], ["H", 0.3333, 0.5, 0.3467], ["H", 0.5, 0.8333, 0.3467], ["H", 0.5, 0.3333, 0.3467], ["H", 0.6667, 0.6667, 0.3467], ["H", 0.8333, 0.0, 0.3467], ["H", 0.6667, 0.1667, 0.3467], ["H", 0.8333, 0.5, 0.3467], ["H", 0.0, 0.8333, 0.3467], ["H", 0.0, 0.3333, 0.3467], ["Si", 0.9975, 0.4992, 0.9975], ["Si", 0.1635, 0.8326, 1.0], ["Si", 0.997, 0.0005, 0.9999], ["Si", 0.1674, 0.3358, 0.9987], ["Si", 0.3299, 0.6694, 0.0011], ["Si", 0.3292, 0.1672, 0.9984], ["Si", 0.497, 0.5012, 1.0], ["Si", 0.6638, 0.835, 0.0004], ["Si", 0.4979, 0.0009, 0.9999], ["Si", 0.6639, 0.3372, 0.9998], ["Si", 0.8309, 0.6675, 0.0006], ["Si", 0.8294, 0.1635, 0.9984], ["C", 0.1616, 0.6656, 0.014], ["C", 0.3311, 0.0011, 0.0132], ["C", 0.1653, 0.1684, 0.0134], ["C", 0.3319, 0.5022, 0.0137], ["C", 0.4981, 0.8355, 0.0144], ["C", 0.4959, 0.3334, 0.0136], ["C", 0.6638, 0.6675, 0.0138], ["C", 0.8307, 0.0004, 0.014], ["C", 0.6651, 0.1688, 0.0128], ["C", 0.8322, 0.5006, 0.0135], ["C", 0.998, 0.8335, 0.0137], ["C", 0.9975, 0.3318, 0.0119], ["Si", 0.1652, 0.6662, 0.0557], ["Si", 0.333, 0.0004, 0.0555], ["Si", 0.1667, 0.1673, 0.0554], ["Si", 0.333, 0.5001, 0.0557], ["Si", 0.4998, 0.8339, 0.056], ["Si", 0.499, 0.3331, 0.0556], ["Si", 0.6661, 0.6668, 0.0558], ["Si", 0.8331, 0.0005, 0.0557], ["Si", 0.6666, 0.1671, 0.0554], ["Si", 0.8335, 0.5001, 0.0555], ["Si", 0.9998, 0.8332, 0.0557], ["Si", 0.9994, 0.3328, 0.0548], ["C", 0.1667, 0.5, 0.0697], ["C", 0.3333, 0.8333, 0.0697], ["C", 0.1667, 1.0, 0.0697], ["C", 0.3333, 0.3333, 0.0697], ["C", 0.5, 0.6667, 0.0697], ["C", 0.5, 0.1667, 0.0697], ["C", 0.6667, 0.5, 0.0697], ["C", 0.8333, 0.8333, 0.0697], ["C", 0.6667, 1.0, 0.0697], ["C", 0.8333, 0.3333, 0.0697], ["C", 0.0, 0.6667, 0.0697], ["C", 0.0, 0.1667, 0.0697], ["Si", 0.1667, 0.5, 0.1117], ["Si", 0.3333, 0.8333, 0.1117], ["Si", 0.1667, 1.0, 0.1117], ["Si", 0.3333, 0.3333, 0.1117], ["Si", 0.5, 0.6667, 0.1117], ["Si", 0.5, 0.1667, 0.1117], ["Si", 0.6667, 0.5, 0.1117], ["Si", 0.8333, 0.8333, 0.1117], ["Si", 0.6667, 1.0, 0.1117], ["Si", 0.8333, 0.3333, 0.1117], ["Si", 0.0, 0.6667, 0.1117], ["Si", 0.0, 0.1667, 0.1117], ["C", 0.1667, 0.6667, 0.1257], ["C", 0.3333, 0.0, 0.1257], ["C", 0.1667, 0.1667, 0.1257], ["C", 0.3333, 0.5, 0.1257], ["C", 0.5, 0.8333, 0.1257], ["C", 0.5, 0.3333, 0.1257], ["C", 0.6667, 0.6667, 0.1257], ["C", 0.8333, 0.0, 0.1257], ["C", 0.6667, 0.1667, 0.1257], ["C", 0.8333, 0.5, 0.1257], ["C", 0.0, 0.8333, 0.1257], ["C", 0.0, 0.3333, 0.1257], ["Si", 0.1667, 0.6667, 0.1675], ["Si", 0.3333, 0.0, 0.1675], ["Si", 0.1667, 0.1667, 0.1675], ["Si", 0.3333, 0.5, 0.1675], ["Si", 0.5, 0.8333, 0.1675], ["Si", 0.5, 0.3333, 0.1675], ["Si", 0.6667, 0.6667, 0.1675], ["Si", 0.8333, 0.0, 0.1675], ["Si", 0.6667, 0.1667, 0.1675], ["Si", 0.8333, 0.5, 0.1675], ["Si", 0.0, 0.8333, 0.1675], ["Si", 0.0, 0.3333, 0.1675], ["C", 1.0, 0.5, 0.1814], ["C", 0.1667, 0.8333, 0.1814], ["C", 0.0, 0.0, 0.1814], ["C", 0.1667, 0.3333, 0.1814], ["C", 0.3333, 0.6667, 0.1814], ["C", 0.3333, 0.1667, 0.1814], ["C", 0.5, 0.5, 0.1814], ["C", 0.6667, 0.8333, 0.1814], ["C", 0.5, 1.0, 0.1814], ["C", 0.6667, 0.3333, 0.1814], ["C", 0.8333, 0.6667, 0.1814], ["C", 0.8333, 0.1667, 0.1814], ["Si", 1.0, 0.5, 0.2234], ["Si", 0.1667, 0.8333, 0.2234], ["Si", 0.0, 0.0, 0.2234], ["Si", 0.1667, 0.3333, 0.2234], ["Si", 0.3333, 0.6667, 0.2234], ["Si", 0.3333, 0.1667, 0.2234], ["Si", 0.5, 0.5, 0.2234], ["Si", 0.6667, 0.8333, 0.2234], ["Si", 0.5, 1.0, 0.2234], ["Si", 0.6667, 0.3333, 0.2234], ["Si", 0.8333, 0.6667, 0.2234], ["Si", 0.8333, 0.1667, 0.2234], ["C", 0.1667, 0.6667, 0.2374], ["C", 0.3333, 0.0, 0.2374], ["C", 0.1667, 0.1667, 0.2374], ["C", 0.3333, 0.5, 0.2374], ["C", 0.5, 0.8333, 0.2374], ["C", 0.5, 0.3333, 0.2374], ["C", 0.6667, 0.6667, 0.2374], ["C", 0.8333, 0.0, 0.2374], ["C", 0.6667, 0.1667, 0.2374], ["C", 0.8333, 0.5, 0.2374], ["C", 0.0, 0.8333, 0.2374], ["C", 0.0, 0.3333, 0.2374], ["H", 0.1667, 0.6667, 0.2611], ["H", 0.3333, 0.0, 0.2611], ["H", 0.1667, 0.1667, 0.2611], ["H", 0.3333, 0.5, 0.2611], ["H", 0.5, 0.8333, 0.2611], ["H", 0.5, 0.3333, 0.2611], ["H", 0.6667, 0.6667, 0.2611], ["H", 0.8333, 0.0, 0.2611], ["H", 0.6667, 0.1667, 0.2611], ["H", 0.8333, 0.5, 0.2611], ["H", 0.0, 0.8333, 0.2611], ["H", 0.0, 0.3333, 0.2611], ["O", 0.1747, 0.8784, 0.8344], ["Ta", 0.8264, 0.504, 0.6743], ["O", 0.6411, 0.0764, 0.7798], ["O", 0.3168, 0.9778, 0.9157], ["O", 0.3097, 0.8196, 0.7005], ["O", 0.8263, 0.9572, 0.911], ["O", 0.201, 0.6824, 0.9076], ["Ho", 0.3251, 0.9844, 0.736], ["O", 0.5045, 0.0172, 0.6444], ["O", 0.815, 0.6569, 0.9642], ["O", 0.4149, 0.5908, 0.7423], ["O", 0.4306, 0.491, 0.7986], ["O", 0.1534, 0.5097, 0.6885], ["O", 0.5259, 0.1742, 0.8301], ["Ta", 0.1773, 0.689, 0.6734], ["O", 0.2696, 0.1335, 0.7114], ["O", 0.4271, 0.4214, 0.6987], ["Ta", 0.6787, 0.5225, 0.9363], ["Ta", 0.0065, 0.4474, 0.8419], ["O", 0.0326, 0.2038, 0.7013], ["O", 0.1898, 0.3514, 0.9626], ["O", 0.7923, 0.4816, 0.9127], ["Ho", 0.1234, 0.9984, 0.9297], ["O", 0.0013, 0.9978, 0.6436], ["O", 0.6793, 0.6276, 0.7584], ["Ho", 0.7041, 0.115, 0.8569], ["O", 0.3518, 0.9153, 0.7793], ["O", 0.3395, 0.6777, 0.7941], ["O", 0.1567, 0.0152, 0.7629], ["O", 0.498, 0.4982, 0.9631], ["O", 0.6557, 0.3482, 0.9632], ["O", 0.9346, 0.3233, 0.8751], ["O", 0.1507, 0.1455, 0.8175], ["O", 0.6343, 0.8711, 0.8697], ["O", 0.1293, 0.5276, 0.7524], ["Ho", 0.7307, 0.1728, 0.7309], ["O", 0.8617, 0.0789, 0.8315], ["O", 0.497, 0.9991, 0.9628], ["O", 0.4834, 0.909, 0.8355], ["O", 0.7292, 0.0204, 0.7015], ["Ho", 0.9898, 0.4766, 0.9146], ["O", 0.6293, 0.7963, 0.7939], ["O", 0.2, 0.2057, 0.9106], ["O", 0.9689, 0.9421, 0.7193], ["Ta", 0.2829, 0.5055, 0.7731], ["Ta", 0.1223, 0.1318, 0.7337], ["O", 0.2005, 0.3035, 0.7581], ["Ta", 0.6964, 0.9867, 0.9336], ["Ta", 0.6414, 0.2719, 0.7972], ["O", 0.6794, 0.4648, 0.8046], ["Ho", 0.8535, 0.9364, 0.6793], ["O", 0.2011, 0.547, 0.8512], ["O", 0.9868, 0.6992, 0.7512], ["O", 0.1647, 0.8137, 0.6435], ["O", 0.8095, 0.1415, 0.9616], ["Ta", 0.564, 0.5736, 0.7205], ["O", 0.3255, 0.6859, 0.9653], ["O", 0.997, 0.5007, 0.6437], ["Ho", 0.3029, 0.0718, 0.8063], ["O", 0.6681, 0.1205, 0.9074], ["O", 0.343, 0.1853, 0.6436], ["O", 0.5259, 0.112, 0.7107], ["O", 0.996, 0.997, 0.9645], ["O", 0.6676, 0.8528, 0.6445], ["O", 0.3316, 0.6903, 0.6455], ["O", 0.6729, 0.3543, 0.6457], ["O", 0.3259, 0.1671, 0.9616], ["O", 0.9425, 0.8384, 0.8709], ["O", 0.6646, 0.6606, 0.9104], ["O", 0.6379, 0.7354, 0.6979], ["Ho", 0.3836, 0.7002, 0.8763], ["O", 0.9993, 0.6564, 0.6905], ["O", 0.1715, 0.8375, 0.963], ["O", 0.6603, 0.8459, 0.9642], ["O", 0.4782, 0.2085, 0.7723], ["O", 0.8113, 0.3043, 0.8233], ["Ta", 0.9891, 0.7445, 0.839], ["O", 0.655, 0.6539, 0.847], ["Ta", 0.9807, 0.5453, 0.7689], ["Ta", 0.0048, 0.17, 0.804], ["O", 0.1561, 0.3421, 0.6436], ["O", 0.8738, 0.7606, 0.8085], ["O", 0.9375, 0.0747, 0.7668], ["O", 0.4912, 0.8432, 0.9182], ["O", 0.866, 0.1874, 0.6448], ["Ta", 0.0179, 0.325, 0.6733], ["O", 0.8061, 0.3701, 0.7619], ["O", 0.9967, 0.4962, 0.9617], ["O", 0.3369, 0.5139, 0.9061], ["O", 0.8572, 0.3501, 0.6919], ["Ta", 0.3231, 0.3724, 0.9308], ["O", 0.6911, 0.4879, 0.7019], ["O", 0.0798, 0.3775, 0.8045], ["O", 0.8285, 0.6468, 0.645], ["Ho", 0.531, 0.8951, 0.6782], ["Ta", 0.628, 0.6153, 0.8042], ["Ta", 0.3156, 0.8156, 0.9369], ["O", 0.4987, 0.3656, 0.9169], ["Ho", 0.8923, 0.8375, 0.7619], ["O", 0.9669, 0.5851, 0.8635], ["Ta", 0.7461, 0.7914, 0.8796], ["Ho", 0.5121, 0.1733, 0.9299], ["O", 0.0092, 0.5973, 0.8095], ["Ta", 0.4979, 0.8801, 0.7965], ["Ho", 0.468, 0.2531, 0.6822]]}, "structure_after_r2scan": {"lattice_angstrom": [[9.228, 5.328, 0.0], [-9.228, 5.328, 0.0], [0.0, 0.0, 45.087]], "sites_fractional": [["Si", 0.0043, 0.502, 0.6068], ["Si", 0.1704, 0.8336, 0.6086], ["Si", 0.0016, 0.0005, 0.6094], ["Si", 0.1669, 0.3326, 0.6076], ["Si", 0.3382, 0.6745, 0.6085], ["Si", 0.3329, 0.1677, 0.6087], ["Si", 0.5033, 0.5022, 0.6008], ["Si", 0.6701, 0.8405, 0.6084], ["Si", 0.5032, 0.0072, 0.6097], ["Si", 0.6731, 0.3378, 0.609], ["Si", 0.8385, 0.6668, 0.6098], ["Si", 0.8418, 0.1718, 0.6091], ["C", 0.1704, 0.6679, 0.5936], ["C", 0.3353, 0.0023, 0.5946], ["C", 0.168, 0.1677, 0.5942], ["C", 0.3358, 0.5035, 0.5949], ["C", 0.5032, 0.8388, 0.5946], ["C", 0.5041, 0.3351, 0.5943], ["C", 0.6714, 0.6705, 0.5952], ["C", 0.8366, 0.0033, 0.5942], ["C", 0.6718, 0.171, 0.5953], ["C", 0.8365, 0.5022, 0.5941], ["C", 0.0024, 0.8334, 0.595], ["C", 0.004, 0.3365, 0.5932], ["Si", 0.1674, 0.6672, 0.552], ["Si", 0.3331, 0.9998, 0.5526], ["Si", 0.1659, 0.1658, 0.5524], ["Si", 0.3329, 0.5005, 0.5516], ["Si", 0.5004, 0.8352, 0.5525], ["Si", 0.5007, 0.3329, 0.5515], ["Si", 0.6683, 0.6679, 0.5517], ["Si", 0.8339, 0.0011, 0.5525], ["Si", 0.668, 0.1674, 0.5528], ["Si", 0.8342, 0.5003, 0.5522], ["Si", 0.0006, 0.833, 0.5528], ["Si", 0.0, 0.3331, 0.5519], ["C", 0.1667, 0.5, 0.5381], ["C", 0.3333, 0.8333, 0.5381], ["C", 0.1667, 1.0, 0.5381], ["C", 0.3333, 0.3333, 0.5381], ["C", 0.5, 0.6667, 0.5381], ["C", 0.5, 0.1667, 0.5381], ["C", 0.6667, 0.5, 0.5381], ["C", 0.8333, 0.8333, 0.5381], ["C", 0.6667, 1.0, 0.5381], ["C", 0.8333, 0.3333, 0.5381], ["C", 0.0, 0.6667, 0.5381], ["C", 0.0, 0.1667, 0.5381], ["Si", 0.1667, 0.5, 0.4961], ["Si", 0.3333, 0.8333, 0.4961], ["Si", 0.1667, 1.0, 0.4961], ["Si", 0.3333, 0.3333, 0.4961], ["Si", 0.5, 0.6667, 0.4961], ["Si", 0.5, 0.1667, 0.4961], ["Si", 0.6667, 0.5, 0.4961], ["Si", 0.8333, 0.8333, 0.4961], ["Si", 0.6667, 1.0, 0.4961], ["Si", 0.8333, 0.3333, 0.4961], ["Si", 0.0, 0.6667, 0.4961], ["Si", 0.0, 0.1667, 0.4961], ["C", 0.1667, 0.6667, 0.4821], ["C", 0.3333, 0.0, 0.4821], ["C", 0.1667, 0.1667, 0.4821], ["C", 0.3333, 0.5, 0.4821], ["C", 0.5, 0.8333, 0.4821], ["C", 0.5, 0.3333, 0.4821], ["C", 0.6667, 0.6667, 0.4821], ["C", 0.8333, 0.0, 0.4821], ["C", 0.6667, 0.1667, 0.4821], ["C", 0.8333, 0.5, 0.4821], ["C", 0.0, 0.8333, 0.4821], ["C", 0.0, 0.3333, 0.4821], ["Si", 0.1667, 0.6667, 0.4403], ["Si", 0.3333, 0.0, 0.4403], ["Si", 0.1667, 0.1667, 0.4403], ["Si", 0.3333, 0.5, 0.4403], ["Si", 0.5, 0.8333, 0.4403], ["Si", 0.5, 0.3333, 0.4403], ["Si", 0.6667, 0.6667, 0.4403], ["Si", 0.8333, 0.0, 0.4403], ["Si", 0.6667, 0.1667, 0.4403], ["Si", 0.8333, 0.5, 0.4403], ["Si", 0.0, 0.8333, 0.4403], ["Si", 0.0, 0.3333, 0.4403], ["C", 1.0, 0.5, 0.4264], ["C", 0.1667, 0.8333, 0.4264], ["C", 0.0, 0.0, 0.4264], ["C", 0.1667, 0.3333, 0.4264], ["C", 0.3333, 0.6667, 0.4264], ["C", 0.3333, 0.1667, 0.4264], ["C", 0.5, 0.5, 0.4264], ["C", 0.6667, 0.8333, 0.4264], ["C", 0.5, 1.0, 0.4264], ["C", 0.6667, 0.3333, 0.4264], ["C", 0.8333, 0.6667, 0.4264], ["C", 0.8333, 0.1667, 0.4264], ["Si", 1.0, 0.5, 0.3844], ["Si", 0.1667, 0.8333, 0.3844], ["Si", 0.0, 0.0, 0.3844], ["Si", 0.1667, 0.3333, 0.3844], ["Si", 0.3333, 0.6667, 0.3844], ["Si", 0.3333, 0.1667, 0.3844], ["Si", 0.5, 0.5, 0.3844], ["Si", 0.6667, 0.8333, 0.3844], ["Si", 0.5, 1.0, 0.3844], ["Si", 0.6667, 0.3333, 0.3844], ["Si", 0.8333, 0.6667, 0.3844], ["Si", 0.8333, 0.1667, 0.3844], ["C", 0.1667, 0.6667, 0.3704], ["C", 0.3333, 0.0, 0.3704], ["C", 0.1667, 0.1667, 0.3704], ["C", 0.3333, 0.5, 0.3704], ["C", 0.5, 0.8333, 0.3704], ["C", 0.5, 0.3333, 0.3704], ["C", 0.6667, 0.6667, 0.3704], ["C", 0.8333, 0.0, 0.3704], ["C", 0.6667, 0.1667, 0.3704], ["C", 0.8333, 0.5, 0.3704], ["C", 0.0, 0.8333, 0.3704], ["C", 0.0, 0.3333, 0.3704], ["H", 0.1667, 0.6667, 0.3467], ["H", 0.3333, 0.0, 0.3467], ["H", 0.1667, 0.1667, 0.3467], ["H", 0.3333, 0.5, 0.3467], ["H", 0.5, 0.8333, 0.3467], ["H", 0.5, 0.3333, 0.3467], ["H", 0.6667, 0.6667, 0.3467], ["H", 0.8333, 0.0, 0.3467], ["H", 0.6667, 0.1667, 0.3467], ["H", 0.8333, 0.5, 0.3467], ["H", 0.0, 0.8333, 0.3467], ["H", 0.0, 0.3333, 0.3467], ["Si", 0.9971, 0.4967, 0.9974], ["Si", 0.1631, 0.8305, 0.0004], ["Si", 0.9962, 0.9982, 0.9997], ["Si", 0.1663, 0.3329, 0.9997], ["Si", 0.3296, 0.6672, 0.0014], ["Si", 0.3288, 0.1655, 0.999], ["Si", 0.4976, 0.4992, 0.0002], ["Si", 0.6637, 0.832, 0.0006], ["Si", 0.498, 0.9984, 0.0], ["Si", 0.6633, 0.3349, 0.9998], ["Si", 0.8303, 0.6648, 0.0005], ["Si", 0.829, 0.1618, 0.9986], ["C", 0.1614, 0.6638, 0.014], ["C", 0.3312, 0.9994, 0.0131], ["C", 0.1643, 0.1655, 0.0136], ["C", 0.332, 0.5006, 0.0138], ["C", 0.4981, 0.8333, 0.0144], ["C", 0.4956, 0.3315, 0.0138], ["C", 0.664, 0.6656, 0.0138], ["C", 0.8305, 0.9985, 0.0139], ["C", 0.6647, 0.1669, 0.0128], ["C", 0.8321, 0.4986, 0.0133], ["C", 0.9974, 0.8315, 0.0136], ["C", 0.9969, 0.3301, 0.0121], ["Si", 0.1649, 0.6657, 0.0557], ["Si", 0.3331, 0.0001, 0.0555], ["Si", 0.1664, 0.1665, 0.0555], ["Si", 0.3332, 0.5, 0.0558], ["Si", 0.4998, 0.8336, 0.056], ["Si", 0.4989, 0.3328, 0.0556], ["Si", 0.6661, 0.6664, 0.0558], ["Si", 0.833, 0.0001, 0.0556], ["Si", 0.6665, 0.1668, 0.0553], ["Si", 0.8335, 0.4997, 0.0554], ["Si", 0.9995, 0.8327, 0.0556], ["Si", 0.9991, 0.3324, 0.0549], ["C", 0.1667, 0.5, 0.0697], ["C", 0.3333, 0.8333, 0.0697], ["C", 0.1667, 1.0, 0.0697], ["C", 0.3333, 0.3333, 0.0697], ["C", 0.5, 0.6667, 0.0697], ["C", 0.5, 0.1667, 0.0697], ["C", 0.6667, 0.5, 0.0697], ["C", 0.8333, 0.8333, 0.0697], ["C", 0.6667, 1.0, 0.0697], ["C", 0.8333, 0.3333, 0.0697], ["C", 0.0, 0.6667, 0.0697], ["C", 0.0, 0.1667, 0.0697], ["Si", 0.1667, 0.5, 0.1117], ["Si", 0.3333, 0.8333, 0.1117], ["Si", 0.1667, 1.0, 0.1117], ["Si", 0.3333, 0.3333, 0.1117], ["Si", 0.5, 0.6667, 0.1117], ["Si", 0.5, 0.1667, 0.1117], ["Si", 0.6667, 0.5, 0.1117], ["Si", 0.8333, 0.8333, 0.1117], ["Si", 0.6667, 1.0, 0.1117], ["Si", 0.8333, 0.3333, 0.1117], ["Si", 0.0, 0.6667, 0.1117], ["Si", 0.0, 0.1667, 0.1117], ["C", 0.1667, 0.6667, 0.1257], ["C", 0.3333, 0.0, 0.1257], ["C", 0.1667, 0.1667, 0.1257], ["C", 0.3333, 0.5, 0.1257], ["C", 0.5, 0.8333, 0.1257], ["C", 0.5, 0.3333, 0.1257], ["C", 0.6667, 0.6667, 0.1257], ["C", 0.8333, 0.0, 0.1257], ["C", 0.6667, 0.1667, 0.1257], ["C", 0.8333, 0.5, 0.1257], ["C", 0.0, 0.8333, 0.1257], ["C", 0.0, 0.3333, 0.1257], ["Si", 0.1667, 0.6667, 0.1675], ["Si", 0.3333, 0.0, 0.1675], ["Si", 0.1667, 0.1667, 0.1675], ["Si", 0.3333, 0.5, 0.1675], ["Si", 0.5, 0.8333, 0.1675], ["Si", 0.5, 0.3333, 0.1675], ["Si", 0.6667, 0.6667, 0.1675], ["Si", 0.8333, 0.0, 0.1675], ["Si", 0.6667, 0.1667, 0.1675], ["Si", 0.8333, 0.5, 0.1675], ["Si", 0.0, 0.8333, 0.1675], ["Si", 0.0, 0.3333, 0.1675], ["C", 1.0, 0.5, 0.1814], ["C", 0.1667, 0.8333, 0.1814], ["C", 0.0, 0.0, 0.1814], ["C", 0.1667, 0.3333, 0.1814], ["C", 0.3333, 0.6667, 0.1814], ["C", 0.3333, 0.1667, 0.1814], ["C", 0.5, 0.5, 0.1814], ["C", 0.6667, 0.8333, 0.1814], ["C", 0.5, 1.0, 0.1814], ["C", 0.6667, 0.3333, 0.1814], ["C", 0.8333, 0.6667, 0.1814], ["C", 0.8333, 0.1667, 0.1814], ["Si", 1.0, 0.5, 0.2234], ["Si", 0.1667, 0.8333, 0.2234], ["Si", 0.0, 0.0, 0.2234], ["Si", 0.1667, 0.3333, 0.2234], ["Si", 0.3333, 0.6667, 0.2234], ["Si", 0.3333, 0.1667, 0.2234], ["Si", 0.5, 0.5, 0.2234], ["Si", 0.6667, 0.8333, 0.2234], ["Si", 0.5, 1.0, 0.2234], ["Si", 0.6667, 0.3333, 0.2234], ["Si", 0.8333, 0.6667, 0.2234], ["Si", 0.8333, 0.1667, 0.2234], ["C", 0.1667, 0.6667, 0.2374], ["C", 0.3333, 0.0, 0.2374], ["C", 0.1667, 0.1667, 0.2374], ["C", 0.3333, 0.5, 0.2374], ["C", 0.5, 0.8333, 0.2374], ["C", 0.5, 0.3333, 0.2374], ["C", 0.6667, 0.6667, 0.2374], ["C", 0.8333, 0.0, 0.2374], ["C", 0.6667, 0.1667, 0.2374], ["C", 0.8333, 0.5, 0.2374], ["C", 0.0, 0.8333, 0.2374], ["C", 0.0, 0.3333, 0.2374], ["H", 0.1667, 0.6667, 0.2611], ["H", 0.3333, 0.0, 0.2611], ["H", 0.1667, 0.1667, 0.2611], ["H", 0.3333, 0.5, 0.2611], ["H", 0.5, 0.8333, 0.2611], ["H", 0.5, 0.3333, 0.2611], ["H", 0.6667, 0.6667, 0.2611], ["H", 0.8333, 0.0, 0.2611], ["H", 0.6667, 0.1667, 0.2611], ["H", 0.8333, 0.5, 0.2611], ["H", 0.0, 0.8333, 0.2611], ["H", 0.0, 0.3333, 0.2611], ["O", 0.1755, 0.8087, 0.8399], ["Ta", 0.8439, 0.4969, 0.6742], ["O", 0.6051, 0.9763, 0.7659], ["O", 0.3163, 0.972, 0.9164], ["O", 0.3281, 0.8069, 0.701], ["O", 0.7948, 0.96, 0.9047], ["O", 0.1897, 0.6658, 0.9088], ["Ho", 0.371, 0.9745, 0.74], ["O", 0.509, 0.0203, 0.6458], ["O", 0.8143, 0.6531, 0.964], ["O", 0.4199, 0.5517, 0.7444], ["O", 0.4532, 0.4547, 0.7996], ["O", 0.1578, 0.5007, 0.6878], ["O", 0.5181, 0.1745, 0.8348], ["Ta", 0.1918, 0.6854, 0.6735], ["O", 0.2879, 0.0832, 0.7075], ["O", 0.4547, 0.3665, 0.7058], ["Ta", 0.6797, 0.5228, 0.9355], ["Ta", 0.0064, 0.3934, 0.8432], ["O", 0.0608, 0.2039, 0.7031], ["O", 0.1871, 0.3417, 0.9636], ["O", 0.7928, 0.472, 0.9142], ["Ho", 0.1222, 0.9853, 0.9307], ["O", 0.9941, 0.9924, 0.6448], ["O", 0.6992, 0.6156, 0.759], ["Ho", 0.7111, 0.0677, 0.8632], ["O", 0.3187, 0.8451, 0.7799], ["O", 0.3342, 0.6191, 0.7974], ["O", 0.1739, 0.9852, 0.7594], ["O", 0.5005, 0.4939, 0.9633], ["O", 0.6528, 0.3417, 0.9634], ["O", 0.9266, 0.279, 0.8774], ["O", 0.1446, 0.0543, 0.8214], ["O", 0.5919, 0.81, 0.8657], ["O", 0.1231, 0.4518, 0.7578], ["Ho", 0.7491, 0.1245, 0.7321], ["O", 0.8562, 0.9833, 0.8454], ["O", 0.4991, 0.9945, 0.9626], ["O", 0.4971, 0.9232, 0.8279], ["O", 0.7543, 0.9891, 0.6987], ["Ho", 0.9804, 0.4538, 0.9149], ["O", 0.6225, 0.7558, 0.7992], ["O", 0.1957, 0.1905, 0.9115], ["O", 0.9749, 0.9282, 0.7191], ["Ta", 0.2963, 0.4514, 0.775], ["Ta", 0.1513, 0.1036, 0.7288], ["O", 0.2192, 0.2579, 0.7577], ["Ta", 0.6844, 0.981, 0.935], ["Ta", 0.6442, 0.2439, 0.8033], ["O", 0.7019, 0.4379, 0.8054], ["Ho", 0.8426, 0.8649, 0.6776], ["O", 0.1925, 0.5015, 0.855], ["O", 0.9957, 0.6438, 0.7514], ["O", 0.176, 0.8147, 0.6444], ["O", 0.8087, 0.1381, 0.9618], ["Ta", 0.5759, 0.5448, 0.722], ["O", 0.3247, 0.6827, 0.9655], ["O", 0.0033, 0.5027, 0.6436], ["Ho", 0.3171, 0.0038, 0.8129], ["O", 0.6575, 0.1146, 0.9087], ["O", 0.3468, 0.1828, 0.6438], ["O", 0.5578, 0.0849, 0.7089], ["O", 0.9945, 0.9934, 0.9641], ["O", 0.6703, 0.8414, 0.6443], ["O", 0.339, 0.6857, 0.645], ["O", 0.6795, 0.3521, 0.646], ["O", 0.3251, 0.1659, 0.9617], ["O", 0.9509, 0.8081, 0.8734], ["O", 0.6868, 0.6682, 0.9087], ["O", 0.6161, 0.692, 0.6965], ["Ho", 0.3671, 0.664, 0.8803], ["O", 0.0134, 0.6549, 0.6902], ["O", 0.1711, 0.8352, 0.9633], ["O", 0.6603, 0.8396, 0.9642], ["O", 0.4881, 0.1486, 0.7763], ["O", 0.7954, 0.2209, 0.8243], ["Ta", 0.9825, 0.7014, 0.8434], ["O", 0.6885, 0.6339, 0.8464], ["Ta", 0.9785, 0.4865, 0.77], ["Ta", 0.9945, 0.0844, 0.8147], ["O", 0.162, 0.3372, 0.6436], ["O", 0.8941, 0.7268, 0.8079], ["O", 0.9242, 0.0056, 0.7782], ["O", 0.4842, 0.8337, 0.9178], ["O", 0.8699, 0.1902, 0.6449], ["Ta", 0.0263, 0.3095, 0.6743], ["O", 0.8029, 0.3106, 0.7643], ["O", 0.9968, 0.4909, 0.9616], ["O", 0.3322, 0.4977, 0.9097], ["O", 0.8689, 0.3424, 0.6923], ["Ta", 0.3188, 0.352, 0.933], ["O", 0.7293, 0.5066, 0.7033], ["O", 0.075, 0.2909, 0.8138], ["O", 0.8315, 0.6515, 0.6464], ["Ho", 0.5477, 0.8913, 0.6776], ["Ta", 0.6512, 0.5965, 0.804], ["Ta", 0.3087, 0.806, 0.9368], ["O", 0.4999, 0.3622, 0.9171], ["Ho", 0.9386, 0.8101, 0.7614], ["O", 0.952, 0.531, 0.8639], ["Ta", 0.7521, 0.791, 0.8752], ["Ho", 0.51, 0.1707, 0.9307], ["O", 0.0029, 0.5278, 0.8104], ["Ta", 0.4821, 0.8261, 0.7936], ["Ho", 0.4835, 0.2057, 0.6787]]}, "definitions": "The barrier for holes is the channel's valence edge less the insulator's, and that for electrons is the insulator's conduction edge less the channel's. By our own rule, the glass's valence edge passes over one filled level for every 20 anions, which in oxides usually puts it 0.2 to 0.7 eV under the highest, and with nitrogen can put it further. Its conduction edge passes over up to as many empty levels that are spread over fewer than ten atoms.", "run_times": ["r²SCAN and HSE06 on the channel's crystal in our DFT code (8 atoms): 8 s on 16 vCPUs (Intel Xeon).", "melt, quench and vibrations of the glass with PET-MAD, 6 runs (93 atoms): 1,452 to 2,060 s each on 4 vCPUs (AMD EPYC).", "r²SCAN relaxation of the glass in our DFT code, 6 runs (93 atoms): 147 to 816 s each on 16 vCPUs (AMD EPYC, Intel Xeon).", "levels of the glass in our DFT code, once with HSE06 and twice with dielectric-dependent PBE0, 6 runs (93 atoms): 201 to 364 s each on 16 vCPUs (AMD EPYC, Intel Xeon).", "melt and quench of the insulator on the channel with PET-MAD, 10 runs (273 atoms): 1,102 to 1,738 s each on 16 vCPUs (AMD EPYC).", "r²SCAN relaxation of the stack in our DFT code, 10 runs (369 atoms): 293 to 980 s each on 16 vCPUs (Intel Xeon)."]}